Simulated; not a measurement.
{"formula": "Sr2Mn3As2O2", "space_group": "I4/mmm", "property": "surface energy and work function", "of": {"face": "(1 1 0)", "terminations": ["Mn (out of Mn2O2), with Sr2MnAs2 at 1.45 Å beneath it as cut", "MnO2 (out of Mn2O2), with Sr2MnAs2 at 1.45 Å beneath it as cut"]}, "method": {"name": "r²SCAN on a slab", "program": "dft", "known_error": "In our r²SCAN tests on four faces of Fe and Ni, work functions were 0.25 to 1.0 eV too low, and Fe's mean surface energy matched measurement; other magnets' are untested."}, "notes": ["The slab was started in the crystal's magnetic order, and no other was tried at the face.", "The surface stress is rough: in our test on one face of a metal, it went from 0.8 to 1.9 N/m with the mesh and the thickness.", "The moments are sizes, for each element's outermost atoms, however deep those lie. Each is within a sphere whose radius is about 0.4 of its atom's shortest bond, so a change in that bond at the face changes the value by that alone.", "The cut shares one plane's atoms unevenly between the two sides, and a face that ends in a whole plane can have very different values.", "The slab's two sides differ, so its energy and stress are their means, and any pair of numbers is in the order of the terminations.", "The slab is bare and stoichiometric. A learned potential (PET-OMat) chose its cut and starting positions, from which r²SCAN relaxed it, with its middle held. A reconstruction may have been missed, and no other thickness was tried.", "The remaining notes are on the crystal's structure and ground state.", "r²SCAN can give a metal moments that are too large, or that the real one lacks, and can choose the wrong order.", "r²SCAN's large moments on Mn made several metals' volumes over 5% too large in our tests."], "caution": "Some of these results are doubtful; see the notes after them.", "values": {"mean_surface_energy_J_per_m2": 1.49, "work_function_eV": [3.59, 3.72], "mean_tensile_surface_stress_averaged_over_directions_N_per_m": 0.9, "outer_atoms_move_out_from_slab_middle_A": [{"Mn": 0.02}, {"Mn": -0.07, "O": -0.44}], "moment_within_spheres_of_topmost_atoms_μB": [{"Mn": 4.16}, {"Mn": 4.08}], "their_moment_within_spheres_in_the_crystal_μB": [{"Mn": 3.87}, {"Mn": 3.87}]}, "structure": {"cell": {"a": 4.113, "c": 18.816}, "sites": [["Sr", "4e", 0, 0, 0.4129], ["Mn", "2a", 0, 0, 0], ["Mn", "4d", 0, 0.5, 0.25], ["As", "4e", 0, 0, 0.1699], ["O", "4c", 0, 0.5, 0]], "relaxed_in": "r²SCAN", "starting_structure": "a calculated one from the Materials Project", "slab": {"atoms": 72, "thickness_A": 11.6, "surface_cell": {"a": 5.82, "b": 18.82, "gamma": 90.0}}}, "ground_state": {"method": "r²SCAN", "program": "dft", "energy_above_hull_meV_per_atom": 0, "magnetic_order": "antiferromagnetic"}, "notes_on_the_results": {"notes": ["Those differ slightly, which adds to the error of any difference between the runs, and can by itself fail a check.", "Relaxing moves Sr atoms by up to 1.2 Å, so the values are of a face that has rearranged, and may no longer end as it was cut.", "The cut breaks 7.3 Mn–As (2.55 Å), 7.3 Sr–As (3.30 Å), 7.3 Sr–O (2.63 Å), 3.7 Mn–Mn (2.91 Å) and 3.7 Mn–O (2.05 to 2.06 Å) bonds per nm², for the two new faces together.", "The remaining notes are on the crystal's structure and ground state.", "In its magnetic order, a distortion strains the crystal by up to 0.2%, which is averaged out in the structure that is given."]}, "run_times": {"this_property": ["The learned potential PET-OMat, first guess at the structure, which DFT may not use (18 atoms): 10 s on 4 vCPUs (AMD EPYC).", "The learned potential PET-OMat, screening and relaxations of candidate slabs, 5 runs: from 42 s (at most 96 atoms, 1 face) to 2.6 min (at most 96 atoms, 12 faces) on 16 vCPUs (AMD EPYC), summing to 7.1 min.", "r²SCAN relaxation in a fixed cell, 3 runs (spin-polarised, cell with vacuum): from 69 s (18 atoms, 81 k-points, 6 steps) to 23 min (72 atoms, 14 k-points, 14 steps) on 16 vCPUs (AMD EPYC), summing to 31 min.", "r²SCAN relaxation in a fixed cell (90 atoms, 14 k-points, spin-polarised, cell with vacuum, 10 steps): 13 min on 32 vCPUs (AMD EPYC).", "r²SCAN single point, 8 runs (spin-polarised): from 73 s (18 atoms, 784 k-points) to 15 min (90 atoms, 30 k-points, cell with vacuum) on 16 vCPUs (AMD EPYC), summing to 48 min.", "r²SCAN relaxation in a fixed cell (36 atoms, 49 k-points, spin-polarised, cell with vacuum, 6 steps): 22 min on 16 vCPUs (AMD EPYC).", "r²SCAN single point (36 atoms, 100 k-points, spin-polarised, cell with vacuum): 16 min on 16 vCPUs (AMD EPYC).", "Together these used 40 vCPU-hours.", "These runs were for 5 cuts of its faces together."]}}